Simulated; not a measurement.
{"formula": "Na2CaCeSe4", "space_group": "P2/m", "property": "refractive index and optical absorption", "method": {"name": "r²SCAN+rVV10 by independent particles, moved to HSE06's gap, without excitons, local fields, phonons or spin–orbit coupling", "program": "dft", "known_error": "In our tests on 54 crystals with direct gaps over 1.2 eV, it missed the refractive index measured below the gap by 3% on average, while Abbe numbers were about a quarter too high, and absorption near the edge was often only half the measured."}, "notes": ["The onsets share the error of HSE06's gap. In our three tests on gaps that end in an empty f level, HSE06 without spin–orbit coupling lay 0 to 1.1 eV above the measured optical gap.", "Coordinates of k are in the reciprocal axes of the conventional cell.", "The remaining notes are on the crystal's structure and ground state.", "r²SCAN leaves the 4f electron of trivalent Ce at the Fermi level, which can make an insulator a metal. A partly filled 4f shell has several states in r²SCAN, and a calculation can end in one that is up to 0.1 eV per atom above the lowest."], "caution": "Some of these results are doubtful; see the notes after them.", "structure": {"cell": {"a": 7.215, "b": 4.22, "c": 7.218, "beta": 109.27}, "sites": [["Na", "1a", 0, 0, 0], ["Na", "1e", 0.5, 0.5, 0], ["Ca", "1f", 0, 0.5, 0.5], ["Ce", "1g", 0.5, 0, 0.5], ["Se", "2m", 0.2555, 0, 0.7338], ["Se", "2n", 0.2627, 0.5, 0.2651]], "relaxed_in": "r²SCAN+rVV10", "starting_structure": "a calculated one from the Alexandria database"}, "values": {"refractive_index_at_long_wavelengths": 2.41, "electronic_permittivity": 5.8, "refractive_index_at_589_nm": 2.83, "refractive_index_at_589_nm_by_polarisation": {"at 40° from c": 2.55, "along b": 2.94, "at 21° from a": 2.96}, "birefringence_at_long_wavelengths": 0.219, "birefringence_at_589_nm": 0.414, "abbe_number": null, "onset_of_direct_absorption_at_1_per_μm_eV": 2.14, "onset_above_band_gap_eV": 0.4, "onset_of_direct_absorption_at_10_per_μm_eV": 2.58, "direct_absorption_at_589_nm_per_μm": 0.51, "efficiency_of_an_ideal_solar_cell_0.5_μm_thick_by_direct_absorption_percent": 16.1}, "ground_state": {"method": "r²SCAN+rVV10", "program": "dft", "energy_above_hull_meV_per_atom": 11, "magnetic_order": "none"}, "notes_on_the_results": {"notes": ["Every transition is moved up by 1.03 eV, which makes the least direct gap 2.02 eV, as in HSE06. The band gap in HSE06 is 1.74 eV, and without phonons nothing is absorbed between the two.", "The transition across r²SCAN+rVV10's least direct gap, at a point near k = (0.31, 0, −0.2), is forbidden or nearly so: its Kane energy 2|p|²/m is under 0.01 eV. The first transition at that point whose mean Kane energy is 1 eV or more lies 2.58 eV higher.", "Some polarisation reaches 1 per μm at 2.09 eV, and at 2.22 eV all of them do, a spread of 0.13 eV. The first polarisation lies at 53° from c and the last nearly perpendicular to the ab plane, 26° apart.", "Up to 9 eV, the mean ε₂, smoothed by 0.1 eV, has peaks of 5.6 at 2.8 eV, 3.5 at 4.0 eV, 4.8 at 5.3 eV and 7.7 at 8.0 eV.", "Light of 589 nm lies above the direct gap, so the index there is the real part of a complex one, which we haven't tested and which can change fast with the wavelength. The mean index rises by 0.4586 from 656 to 486 nm, for an Abbe number of 4.0, which doesn't count, since the crystal absorbs at or near those wavelengths.", "Sunlight (AM1.5G) offers 21.2 mA/cm² above the band gap of 1.74 eV, of which a film 500 nm thick on a mirror, with no reflection at its front, absorbs 12.2 by direct transitions. With only the radiative loss of a perfect absorber with that gap, a film's efficiency would be 16.1%. That is as uncertain as the absorption near the edge.", "The shift exceeds the gap that it corrects, so the strength of the absorption near the edge is uncertain. r²SCAN+rVV10 misplaces the f levels of Ce, so the transitions from or to them are unreliable.", "Spin–orbit coupling, which is left out, narrows the least direct gap by 0.16 eV, and may move the onsets by as much. The absorption at 589 nm could then be much stronger.", "The remaining notes are on the crystal's structure and ground state.", "At its size, the gap in r²SCAN+rVV10 is typically 20 to 40% too narrow, by our tests, and can be under half the real one.", "Its Ce comes out tetravalent, with no moment, which is doubtful in a compound without N, O, F or Cl: in our tests Ce was trivalent in all 30 such compounds that had a gap and a measured structure, though most of their formulas ask for that. So the real crystal, if it exists, may have moments on Ce, and then a narrower gap or none, whatever the method's usual error."]}, "run_times": {"this_property": ["HSE06 single point with band energies (8 atoms, 80 k-points, bands at 7 k-points): 2.1 min on 16 vCPUs (Intel Xeon).", "r²SCAN+rVV10 single point with independent-particle optics (8 atoms, 80 k-points, 107 bands, k·p interpolation between the k-points): 74 s on 4 vCPUs (Intel Xeon).", "r²SCAN+rVV10 single point with independent-particle optics (8 atoms, 80 k-points, 1 k-point for the optics, 30 empty bands): 59 s on 4 vCPUs (Intel Xeon).", "Together these used 43 vCPU-minutes."]}}